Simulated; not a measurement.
{"formula": "SrFeCoGe2", "space_group": "I-4m2", "property": "surface energy and work function", "of": {"face": "(1 0 1)", "terminations": ["half a plane of Sr, with Fe at 0.97 Å beneath it as cut", "half a plane of Sr, with Co at 0.97 Å beneath it as cut"]}, "method": {"name": "r²SCAN on a slab", "program": "dft", "known_error": "In our r²SCAN tests on four faces of Fe and Ni, work functions were 0.25 to 1.0 eV too low, and Fe's mean surface energy matched measurement; other magnets' are untested."}, "notes": ["The slab was started in the crystal's magnetic order, and no other was tried at the face.", "The surface stress is rough: in our test on one face of a metal, it went from 0.8 to 1.9 N/m with the mesh and the thickness.", "The moments are sizes, for each element's outermost atoms, however deep those lie. Each is within a sphere whose radius is about 0.4 of its atom's shortest bond, so a change in that bond at the face changes the value by that alone.", "The cut leaves half of one plane on each side, and a face that ends in a whole plane can have very different values.", "The cut breaks 16.9 Sr–Ge (3.27 to 3.30 Å), 8.4 Fe–Co (2.92 to 2.96 Å), 8.4 Sr–Co (3.37 Å), 8.4 Sr–Fe (3.37 Å), 4.2 Co–Ge (2.40 Å) and 4.2 Fe–Ge (2.40 Å) bonds per nm², for the two new faces together.", "The slab's two sides differ, so its energy and stress are their means, and any pair of numbers is in the order of the terminations.", "The slab is bare and stoichiometric. A learned potential (PET-OMat) chose its cut and starting positions, from which r²SCAN relaxed it, with its middle held. A reconstruction may have been missed, and no other thickness was tried.", "The remaining notes are on the crystal's structure and ground state.", "r²SCAN puts the magnetic metals Cr, Fe and Co too low in energy beside many of their compounds, so one that has been made can seem unstable, most of all where that element is among its competing phases.", "r²SCAN can give a metal moments that are too large, or that the real one lacks, and can choose the wrong order."], "caution": "The crystal's structure or ground state is in some doubt; see the notes after the results.", "values": {"mean_surface_energy_J_per_m2": 1.22, "work_function_eV": [2.5, 2.44], "mean_tensile_surface_stress_averaged_over_directions_N_per_m": 0.4, "outer_atoms_move_out_from_slab_middle_A": [{"Sr": -0.12}, {"Sr": -0.12}], "moment_within_spheres_of_topmost_atoms_μB": [{"Fe": 2.69, "Co": 1.54}, {"Fe": 2.71, "Co": 1.72}], "their_moment_within_spheres_in_the_crystal_μB": [{"Fe": 2.56, "Co": 1.34}, {"Fe": 2.56, "Co": 1.34}]}, "structure": {"cell": {"a": 4.163, "c": 10.591}, "sites": [["Sr", "2a", 0, 0, 0], ["Fe", "2c", 0, 0.5, 0.25], ["Co", "2d", 0, 0.5, 0.75], ["Ge", "4e", 0, 0, 0.3622]], "relaxed_in": "r²SCAN", "starting_structure": "a calculated one from the Alexandria database", "slab": {"atoms": 30, "thickness_A": 11.6, "surface_cell": {"a": 6.07, "b": 8.33, "gamma": 69.7}}}, "ground_state": {"method": "r²SCAN", "program": "dft", "energy_above_hull_meV_per_atom": 142, "magnetic_order": "antiferromagnetic"}, "notes_on_the_results": {"notes": ["Another cut of this face gives 1.16 J/m², as the mean of its two sides.", "The remaining notes are on the crystal's structure and ground state.", "In its magnetic order, a distortion strains the crystal by up to 0.7%, which is averaged out in the structure that is given."]}, "run_times": {"this_property": ["The learned potential PET-OMat, first guess at the structure, which DFT may not use (10 atoms): 8 s on 4 vCPUs (AMD EPYC).", "The learned potential PET-OMat, screening and relaxations of candidate slabs, 3 runs (at most 96 atoms): from 63 s (1 face) to 2.8 min (12 faces) on 16 vCPUs (AMD EPYC), summing to 6.2 min.", "r²SCAN relaxation in a fixed cell, 4 runs (spin-polarised, cell with vacuum): from 2.1 min (30 atoms, 30 k-points, 6 steps) to 6.4 min (40 atoms, 25 k-points, 7 steps) on 16 vCPUs, summing to 14 min.", "r²SCAN relaxation in a fixed cell (80 atoms, 15 k-points, spin-polarised, cell with vacuum, 8 steps): 24 min on 32 vCPUs (Intel Xeon).", "r²SCAN single point, 9 runs (spin-polarised): from 2.2 min (10 atoms, 1,300 k-points) to 30 min (80 atoms, 28 k-points, cell with vacuum) on 16 vCPUs (Intel Xeon), summing to 82 min.", "Together these used 40 vCPU-hours.", "These runs were for 5 cuts of its faces together."]}}